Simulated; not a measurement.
{"formula": "Sr2CaBN3", "space_group": "P4/mmm", "property": "point defect", "of": {"defect": "O on N's site", "site": ["N", "1a", 0, 0, 0]}, "method": {"name": "HSE06 supercell at one k-point, with the atoms held where r²SCAN left them after a search in PBEsol, and corrected for its size", "program": "VASP 6.6.1, with our DFT code for the band gap and the permittivities, and pydefect 0.10.1 for the correction"}, "notes": ["Charges from +1 to −1 were calculated, in a supercell of 56 atoms whose images lie 10.5 Å apart. There, at one mean-value k-point, away from Γ, VASP relaxed twelve defect structures with PBEsol, and then, with r²SCAN, the best at each charge that the defect held. A relaxation stops, often at its first step in the second functional, once it is predicted to gain under 4 meV more in the first or 8 meV in the second, and that gain is counted. One that runs out of steps may have up to 50 meV left. The size correction (after Kumagai and Oba) uses a static permittivity of 24 to 124 by axis. Of two sites it is on the one that is lowest at a charge of +1, by 2.14 eV in PBEsol. Its other charges were started only there, and on another site its levels may differ.", "Only the nearest neighbours are listed, so longer bonds may be left out.", "A shallow level's depth isn't the hybrid's own, since the model takes its mass and permittivity from the study in r²SCAN.", "The remaining notes are on the crystal's structure and ground state.", "The gap in r²SCAN is typically 20 to 30% too narrow, by our tests."], "caution": "Some of these results are doubtful; see the notes after them.", "values": {"host_band_gap_eV": 1.7, "stable_charges": [1, 0], "further_charges_may_be_stable": true, "transition_levels": [{"charges": "+1/0", "above_valence_band_eV": 1.7, "below_conduction_band_eV": 0.0, "kind": "shallow donor"}]}, "structure": {"cell": {"a": 3.716, "c": 8.379}, "sites": [["Sr", "2g", 0, 0, 0.2849], ["Ca", "1c", 0.5, 0.5, 0], ["B", "1d", 0.5, 0.5, 0.5], ["N", "1a", 0, 0, 0], ["N", "2h", 0.5, 0.5, 0.3392]], "relaxed_in": "r²SCAN", "starting_structure": "a calculated one, made by putting other elements into a structure from the Materials Project or the Crystallography Open Database and relaxing it with the learned potential PET-OMat"}, "ground_state": {"method": "r²SCAN", "program": "our DFT code", "energy_above_hull_meV_per_atom": 18, "magnetic_order": "none"}, "notes_on_the_results": {"notes": ["VASP then ran HSE06 on two of the defect's structures and on the perfect cell, with the atoms held. Those are the states that were stable in r²SCAN or might become so, and the hybrid hasn't tested any other charge. The valence-band top is the perfect cell's highest level, moved by r²SCAN's step from its k-point to the true top, and the gap of 1.7 eV is HSE06's by our DFT code.", "As the Fermi level rises through the gap, the defect's charge goes from +1 to 0. (+1/0) is shallow: no deeper state of its electron was found, and a hydrogen-like model with a calculated band mass of 0.34 free-electron masses binds it by under 0.01 eV. No negative state was found to be stable in the gap.", "Counting from the valence-band top, the study from r²SCAN's energies, in the same gap, has (+1/0) shallow, under 0.01 eV from the conduction-band bottom by a hydrogen-like model.", "At a charge of +1, it has 2 Sr at 2.33 Å and 2 Ca at 2.47 Å, where N had 2 Sr at 2.39 Å and 4 Ca at 2.63 Å (of which 2 Ca are now 3.05 Å away), and lies 0.3 Å off the site.", "In HSE06 some of the charge is in a band at a charge of 0, so that state is left out.", "At a charge of −1 the extra electrons spread widely from each of the search's usual starting structures that settled in PBEsol, whose conduction band lies too low. So four distorted starting structures were relaxed again at a k-point where that band lies 0.20 eV higher. None gave a settled structure with those electrons localised in the gap. A DX centre isn't ruled out.", "These further numbers aren't settled. A state at a charge of 0 isn't counted, since some of the charge is in a band. If it is counted, then by HSE06's own states, at +1 and 0, (+1/0) lies 0.53 eV inside the conduction band. The energy of so spread an electron depends on the cell. At its one k-point, the perfect crystal's lowest empty level lies 0.76 eV above the conduction-band bottom, and the electron gains up to 0.14 eV by exchange with itself."], "on_the_method": {"known_error": "Twenty donors' levels were 0.13 eV from measured ones on average, but the eight deeper than 0.1 eV were 0.3 off and the worst 1.2."}}, "run_times": {"this_property": ["Our DFT code, r²SCAN single point (7 atoms, 72 k-points): 5 s on 4 vCPUs (AMD EPYC).", "Our DFT code, HSE06 single point with band energies (7 atoms, 128 k-points, bands at 1 k-point): 24 s on 16 vCPUs (AMD EPYC).", "Our DFT code, r²SCAN single point with band energies (7 atoms, 216 k-points, bands at 4 k-points): 5 s on 4 vCPUs (AMD EPYC).", "Our DFT code, r²SCAN DFPT Γ-point phonons, permittivity and Born charges with their ground state (7 atoms, 196 k-points, further k-points of its own for the field's response): 16 s on 16 vCPUs (AMD EPYC).", "Our DFT code, r²SCAN DFPT Γ-point phonons with their ground state (7 atoms, 768 k-points): 27 s on 16 vCPUs (AMD EPYC).", "pydefect, finite-size charge corrections, 15 runs: 2 to 3 s each on 4 vCPUs (AMD EPYC), summing to 42 s.", "Its runs, timed or not, include those on the perfect crystal, and the semilocal search for the defect's structures."]}}